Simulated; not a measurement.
{"formula": "HfS3", "space_group": "Cmcm", "property": "lattice thermal conductivity", "of": {"temperature_K": 300}, "method": {"name": "harmonic phonons by finite displacements in r²SCAN+rVV10", "program": "Our DFT code for the forces and phonopy 4.13 for the interpolation, with our own scripts for the force constants and sums", "known_error": "In our tests of r²SCAN, 11 of 136 crystals with a measured structure had an imaginary mode, and in 7 crystals whose lowest mode was at 20i to 73i cm⁻¹, VASP's lay within 9 cm⁻¹ of it."}, "notes": ["Wavevectors q are in the reciprocal axes of the conventional cell. After ≡ comes the shortest equivalent one.", "The values leave out spin–orbit coupling.", "The remaining notes are on the crystal's structure and ground state.", "The gap in r²SCAN+rVV10 is typically 20 to 30% too narrow, by our tests."], "caution": "The crystal's structure or ground state is in some doubt; see the notes after the results.", "values": {"conductivity_W_per_m_K": null}, "structure": {"cell": {"a": 5.1, "b": 18.193, "c": 3.596}, "sites": [["Hf", "4c", 0, 0.1742, 0.25], ["S", "4c", 0, 0.7239, 0.25], ["S", "8g", 0.2042, 0.9111, 0.25]], "relaxed_in": "r²SCAN+rVV10", "starting_structure": "a calculated one from the Alexandria database"}, "ground_state": {"method": "r²SCAN+rVV10", "program": "our DFT code", "energy_above_hull_meV_per_atom": 8, "magnetic_order": "none"}, "notes_on_the_results": {"notes": ["No conductivity was calculated, since the Boltzmann equation needs every phonon to be real.", "There are imaginary modes at 1 of the 8 wavevectors that were calculated. The lowest calculated mode is 18i cm⁻¹ at the zone-boundary point q = (1, 0, 0) ≡ (0, 1, 0). It has 62% of its kinetic energy on Hf and 38% on S, and moves the atoms mostly along a. S moves furthest. So the crystal would probably distort at 0 K, unless zero-point motion prevents it. Heat can make such a structure stable, which harmonic phonons can't show.", "The remaining notes are on the crystal's structure and ground state.", "The crystal lies 8 meV per atom above another structure of this formula, one from the Materials Project in space group P2_1/m."]}, "run_times": {"this_property": ["Our DFT code, r²SCAN+rVV10 single point, 9 runs (8 atoms, 144 k-points): 10 to 24 s each on 4 vCPUs (AMD EPYC), summing to 3.2 min.", "Our DFT code, r²SCAN+rVV10 single point, 39 runs: from 12 s (16 atoms, 72 k-points) to 42 s (32 atoms, 36 k-points) on 16 vCPUs, summing to 15 min.", "Our DFT code, r²SCAN DFPT permittivity and Born charges with their ground state (8 atoms, 140 k-points, 480-point k-mesh for the density and further k-points of its own for the field's response): 40 s on 16 vCPUs (AMD EPYC).", "phonopy, phonon spectrum and thermal properties from given force constants (8 atoms): 3 s on 4 vCPUs (AMD EPYC).", "phonopy, phonon density of states from given force constants (8 atoms): 2 s on 4 vCPUs (AMD EPYC).", "Together these used 4.5 vCPU-hours."]}}